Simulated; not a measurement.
{"formula": "Ag2HgSnTeSe3", "space_group": "Cm", "property": "surface energy and work function", "of": {"face": "(1 1 0)", "terminations": ["half a plane of Hg, with Te at 0.61 Å beneath it as cut", "half a plane of Hg, with Se at 0.89 Å beneath it as cut"]}, "method": {"name": "r²SCAN+rVV10 on a slab", "program": "dft", "known_error": "In our r²SCAN tests, work functions were 0.2 eV too low on average and up to 0.7 (37 faces of 16 crystals), and five elements' mean surface energies within 21% of measurement; compounds' are untested."}, "notes": ["The surface stress is rough: in our test on one face of a metal, it went from 0.8 to 1.9 N/m with the mesh and the thickness.", "The cut leaves half of one plane on each side, and a face that ends in a whole plane can have very different values.", "The cut breaks 3.6 Hg–Se (2.70 to 2.74 Å), 2.4 Ag–Se (2.60 Å), 2.4 Ag–Te (2.78 Å) and 1.2 Hg–Te (2.77 Å) bonds per nm², for the two new faces together.", "The slab's two sides differ, so its energy and stress are their means, and any pair of numbers is in the order of the terminations.", "The slab is bare and stoichiometric. A learned potential (PET-OMat) chose its cut and starting positions, from which r²SCAN+rVV10 relaxed it, with its middle held. A reconstruction may have been missed, and no other thickness was tried.", "The values leave out spin–orbit coupling.", "The remaining notes are on the crystal's structure and ground state.", "r²SCAN+rVV10 puts Cu's and Ag's filled d levels too high, so such a compound's gap is typically 0.6 to 1.1 eV too narrow, and can close."], "caution": "Some of these results are doubtful; see the notes after them.", "structure": {"cell": {"a": 8.707, "b": 8.533, "c": 7.527, "beta": 124.39}, "sites": [["Ag", "4b", 0, 0.227, 0], ["Hg", "2a", 0.4573, 0, 0.4825], ["Sn", "2a", 0.9608, 0, 0.482], ["Te", "2a", 0.3457, 0, 0.7621], ["Se", "2a", 0.8391, 0, 0.7203], ["Se", "4b", 0.3599, 0.2592, 0.2341]], "relaxed_in": "r²SCAN+rVV10", "starting_structure": "a calculated one from the Open Quantum Materials Database", "slab": {"atoms": 48, "thickness_A": 16.5, "surface_cell": {"a": 7.53, "b": 11.46, "gamma": 103.2}}}, "values": {"mean_surface_energy_J_per_m2": 0.36, "work_function_eV": null, "mean_tensile_surface_stress_averaged_over_directions_N_per_m": 0.2, "outer_atoms_move_out_from_slab_middle_A": [{"Hg": -1.11}, {"Hg": -1.39}]}, "ground_state": {"method": "r²SCAN+rVV10", "program": "dft", "energy_above_hull_meV_per_atom": 33, "magnetic_order": "none"}, "notes_on_the_results": {"notes": ["The crystal has next to no gap, but the slab has one of 0.49 eV, and its Fermi level is taken at the middle of that. So its levels are unreliable, and aren't given as values.", "Relaxing moves Hg atoms by up to 1.5 Å, so the values are of a face that has rearranged, and may no longer end as it was cut.", "The atoms of so soft a crystal can stay where the learned potential left them, with forces under the limit, so the outer atoms' moves are unsure.", "Another cut of this face gives 0.47 J/m², as the mean of its two sides."]}, "run_times": {"this_property": ["The learned potential PET-OMat, first guess at the structure, which DFT may not use (8 atoms): 6 s on 4 vCPUs (AMD EPYC).", "The learned potential PET-OMat, screening and relaxations of candidate slabs, 3 runs (at most 112 atoms): from 47 s (1 face) to 3.9 min (14 faces) on 16 vCPUs, summing to 5.5 min.", "r²SCAN+rVV10 relaxation in a fixed cell, 4 runs (cell with vacuum): from 1.9 min (24 atoms, 36 k-points, 6 steps) to 5.1 min (48 atoms, 20 k-points, 8 steps) on 16 vCPUs (AMD EPYC), summing to 17 min.", "r²SCAN+rVV10 single point, 7 runs: from 43 s (8 atoms, 891 k-points) to 3.6 min (48 atoms, 40 k-points, cell with vacuum) on 16 vCPUs (AMD EPYC), summing to 17 min.", "r²SCAN+rVV10 single point with band energies, 3 runs (cell with vacuum): from 2.6 min (24 atoms, 81 k-points, bands at 20 k-points) to 4.3 min (48 atoms, 40 k-points, bands at 17 k-points) on 16 vCPUs (AMD EPYC), summing to 11 min.", "Together these used 13 vCPU-hours.", "These runs were for 4 cuts of its faces together."]}}